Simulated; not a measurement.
{"series": "The ions of RuO(OH)ₙ, in the gas", "what_changes": "the number of OH ligands, n", "about": "These values are gathered from the members' own records, and the series may have further members that aren't given here. A pair of members is compared in the methods that have both. The methods disagree on it if two put it in opposite orders, each by more than any stated margin, and it's otherwise too close to tell if one is within that margin. Signs are counted likewise. A percentage is null where the mean size is within the margin. Agreement between methods doesn't show that they're right.", "quantities": [{"quantity": "the vertical ionisation energy, in eV", "methods_and_checks": ["Single points in PySCF, in a triple-zeta basis with diffuse functions (quadruple zeta for CCSD(T)), on ωB97X-D3(BJ) structures, with a shared spin–orbit shift and, unless the value is vertical, zero-point energy. A member may never have been made. The check that follows covers only the members that are marked as within it. On 24 measured vertical ionisation energies of transition metals' compounds (d⁰ and d¹⁰ halides and oxides, metallocenes and two carbonyls), ωB97M-V is off by a mean of 0.22 eV (2.3%), which passes the limit of 5% that was set beforehand, as do its trends."], "members": [{"member": "RuO", "note": "It's within the check.", "ωB97M-V": 8.41, "PBE0-D3(BJ)": 8.65, "r²SCAN-D4": 8.79, "B2GP-PLYP-D3(BJ)": 8.48, "CCSD(T)": 8.56}, {"member": "RuO(OH)", "note": "The methods disagree on the spin of RuO(OH): the quartet is lower in r²SCAN-D4, by up to 0.03 eV. The relaxed RuO(OH) is taken as the doublet in every method.", "ωB97M-V": 8.5, "PBE0-D3(BJ)": 8.51, "r²SCAN-D4": 8.47, "B2GP-PLYP-D3(BJ)": 8.16, "CCSD(T)": 8.37}, {"member": "RuO(OH)2", "note": "The methods disagree on the spin of RuO(OH)2: the singlet is lower in ωB97M-V, by up to 0.05 eV. The relaxed RuO(OH)2 is taken as the triplet in every method. In the reference determinant of CCSD(T), RuO(OH)2⁺ at the neutral's structure is a mixture of spins (⟨S²⟩ is 1.06, against 0.75 for a pure doublet), which makes CCSD(T) and B2GP-PLYP-D3(BJ) less sure.", "ωB97M-V": 9.68, "PBE0-D3(BJ)": 9.61, "r²SCAN-D4": 9.29, "B2GP-PLYP-D3(BJ)": 10.09, "CCSD(T)": 9.4}], "agreement": {"margin": 0.05, "all methods": {"on_each_member's_sign": {"agree": 3, "disagree": 0}, "on_each_pair's_order": {"agree": 2, "disagree": 1}}, "PBE0-D3(BJ) against ωB97M-V": {"on_each_member's_sign": {"agree": 3, "disagree": 0}, "on_each_pair's_order": {"agree": 2, "disagree": 1}, "mean_difference": 0.06, "mean_absolute_difference_as_percent_of_the_mean_size": 1.2, "mean_absolute_difference_in_changes_between_members_as_percent_of_their_mean_size": 24.4}, "r²SCAN-D4 against ωB97M-V": {"on_each_member's_sign": {"agree": 3, "disagree": 0}, "on_each_pair's_order": {"agree": 2, "disagree": 1}, "mean_difference": -0.0133, "mean_absolute_difference_as_percent_of_the_mean_size": 3.0, "mean_absolute_difference_in_changes_between_members_as_percent_of_their_mean_size": 60.6}, "B2GP-PLYP-D3(BJ) against ωB97M-V": {"on_each_member's_sign": {"agree": 3, "disagree": 0}, "on_each_pair's_order": {"agree": 2, "disagree": 1}, "mean_difference": 0.0467, "mean_absolute_difference_as_percent_of_the_mean_size": 3.1, "mean_absolute_difference_in_changes_between_members_as_percent_of_their_mean_size": 59.1}, "CCSD(T) against ωB97M-V": {"on_each_member's_sign": {"agree": 3, "disagree": 0}, "on_each_pair's_order": {"agree": 2, "disagree": 1}, "mean_difference": -0.0867, "mean_absolute_difference_as_percent_of_the_mean_size": 2.1, "mean_absolute_difference_in_changes_between_members_as_percent_of_their_mean_size": 33.9}}}, {"quantity": "the adiabatic ionisation energy, in eV", "methods_and_checks": ["Single points in PySCF, in a triple-zeta basis with diffuse functions (quadruple zeta for CCSD(T)), on ωB97X-D3(BJ) structures, with a shared spin–orbit shift and, unless the value is vertical, zero-point energy. A member may never have been made. Each ion has the lowest form that any start reached. Other isomers weren't searched for, and may lie lower. The check that follows covers only the members that are marked as within it. On 23 measured adiabatic ionisation energies of transition metals' compounds (small oxides, carbonyls, Cp compounds and three monofluorides), ωB97M-V is off by a mean of 0.22 eV (2.9%), which passes the limit of 5% that was set beforehand, as do its trends."], "members": [{"member": "RuO", "note": "The methods disagree on the spin of RuO⁺: the quartet is lower in PBE0-D3(BJ) and r²SCAN-D4, by up to 0.39 eV. The relaxed RuO⁺ is taken as the doublet in every method. In PBE0-D3(BJ) and r²SCAN-D4 the adiabatic ionisation energy is above the vertical one, by up to 0.38 eV in electronic energy, which a method's own lowest structures and states couldn't give. These are single points on ωB97X-D3(BJ)'s, so at least one of the two values is poor there. Its own record has more doubts.", "ωB97M-V": 8.33, "PBE0-D3(BJ)": 8.81, "r²SCAN-D4": 9.14, "B2GP-PLYP-D3(BJ)": 8.44, "CCSD(T)": 8.53}, {"member": "RuO(OH)", "note": "The methods disagree on the spin of RuO(OH): the quartet is lower in r²SCAN-D4, by up to 0.03 eV. The relaxed RuO(OH) is taken as the doublet in every method.", "ωB97M-V": 8.38, "PBE0-D3(BJ)": 8.41, "r²SCAN-D4": 8.45, "B2GP-PLYP-D3(BJ)": 8.2, "CCSD(T)": 8.37}, {"member": "RuO(OH)2", "note": "The methods disagree on the spin of RuO(OH)2: the singlet is lower in ωB97M-V, by up to 0.05 eV. The relaxed RuO(OH)2 is taken as the triplet in every method. In the reference determinant of B2GP-PLYP-D3(BJ), RuO(OH)2⁺ is a mixture of spins (⟨S²⟩ is 1.00, against 0.75 for a pure doublet), which makes B2GP-PLYP-D3(BJ) less sure.", "ωB97M-V": 9.3, "PBE0-D3(BJ)": 9.24, "r²SCAN-D4": 9.01, "B2GP-PLYP-D3(BJ)": 9.36, "CCSD(T)": 9.11}], "agreement": {"margin": 0.05, "all methods": {"on_each_member's_sign": {"agree": 3, "disagree": 0}, "on_each_pair's_order": {"agree": 1, "disagree": 1, "too_close_to_tell": 1}}, "PBE0-D3(BJ) against ωB97M-V": {"on_each_member's_sign": {"agree": 3, "disagree": 0}, "on_each_pair's_order": {"agree": 2, "disagree": 0, "too_close_to_tell": 1}, "mean_difference": 0.15, "mean_absolute_difference_as_percent_of_the_mean_size": 2.2, "mean_absolute_difference_in_changes_between_members_as_percent_of_their_mean_size": 55.7}, "r²SCAN-D4 against ωB97M-V": {"on_each_member's_sign": {"agree": 3, "disagree": 0}, "on_each_pair's_order": {"agree": 1, "disagree": 1, "too_close_to_tell": 1}, "mean_difference": 0.197, "mean_absolute_difference_as_percent_of_the_mean_size": 4.5, "mean_absolute_difference_in_changes_between_members_as_percent_of_their_mean_size": 113.4}, "B2GP-PLYP-D3(BJ) against ωB97M-V": {"on_each_member's_sign": {"agree": 3, "disagree": 0}, "on_each_pair's_order": {"agree": 2, "disagree": 0, "too_close_to_tell": 1}, "mean_difference": -0.00333, "mean_absolute_difference_as_percent_of_the_mean_size": 1.3, "mean_absolute_difference_in_changes_between_members_as_percent_of_their_mean_size": 29.9}, "CCSD(T) against ωB97M-V": {"on_each_member's_sign": {"agree": 3, "disagree": 0}, "on_each_pair's_order": {"agree": 2, "disagree": 0, "too_close_to_tell": 1}, "mean_difference": 0.0, "mean_absolute_difference_as_percent_of_the_mean_size": 1.5, "mean_absolute_difference_in_changes_between_members_as_percent_of_their_mean_size": 40.2}}}, {"quantity": "the adiabatic electron affinity, in eV", "methods_and_checks": ["Single points in PySCF, in a triple-zeta basis with diffuse functions (quadruple zeta for CCSD(T)), on ωB97X-D3(BJ) structures, with a shared spin–orbit shift and, unless the value is vertical, zero-point energy. A member may never have been made. Each ion has the lowest form that any start reached. Other isomers weren't searched for, and may lie lower. The check that follows covers only the members that are marked as within it. On 36 measured adiabatic electron affinities of transition metals' compounds (mostly oxides and carbonyls, with only two halides), ωB97M-V is off by a mean of 0.20 eV (9.8%), which passes the limit of 12% that was set beforehand, as do its trends."], "members": [{"member": "RuO", "note": "In the reference determinant of B2GP-PLYP-D3(BJ), RuO⁻ is a mixture of spins (⟨S²⟩ is 4.10, against 3.75 for a pure quartet), which makes B2GP-PLYP-D3(BJ) less sure.", "ωB97M-V": 1.32, "PBE0-D3(BJ)": 1.18, "r²SCAN-D4": 1.26, "B2GP-PLYP-D3(BJ)": 1.18, "CCSD(T)": 1.45}, {"member": "RuO(OH)", "note": "The methods disagree on the spin of RuO(OH): the quartet is lower in r²SCAN-D4, by up to 0.03 eV. The relaxed RuO(OH) is taken as the doublet in every method. The methods disagree on the spin of RuO(OH)⁻: the quintet is lower in PBE0-D3(BJ), by up to 0.03 eV. The relaxed RuO(OH)⁻ is taken as the singlet in every method. Its own record has more doubts.", "ωB97M-V": 1.55, "PBE0-D3(BJ)": 1.5, "r²SCAN-D4": 1.57, "B2GP-PLYP-D3(BJ)": 1.63, "CCSD(T)": 1.77}, {"member": "RuO(OH)2", "note": "The methods disagree on the spin of RuO(OH)2: the singlet is lower in ωB97M-V, by up to 0.05 eV. The relaxed RuO(OH)2 is taken as the triplet in every method.", "ωB97M-V": 2.15, "PBE0-D3(BJ)": 1.96, "r²SCAN-D4": 1.89, "B2GP-PLYP-D3(BJ)": 2.06, "CCSD(T)": 2.2}], "agreement": {"margin": 0.05, "all methods": {"on_each_member's_sign": {"agree": 3, "disagree": 0}, "on_each_pair's_order": {"agree": 3, "disagree": 0}}, "PBE0-D3(BJ) against ωB97M-V": {"on_each_member's_sign": {"agree": 3, "disagree": 0}, "on_each_pair's_order": {"agree": 3, "disagree": 0}, "mean_difference": -0.127, "mean_absolute_difference_as_percent_of_the_mean_size": 7.6, "mean_absolute_difference_in_changes_between_members_as_percent_of_their_mean_size": 16.9}, "r²SCAN-D4 against ωB97M-V": {"on_each_member's_sign": {"agree": 3, "disagree": 0}, "on_each_pair's_order": {"agree": 3, "disagree": 0}, "mean_difference": -0.1, "mean_absolute_difference_as_percent_of_the_mean_size": 6.8, "mean_absolute_difference_in_changes_between_members_as_percent_of_their_mean_size": 33.7}, "B2GP-PLYP-D3(BJ) against ωB97M-V": {"on_each_member's_sign": {"agree": 3, "disagree": 0}, "on_each_pair's_order": {"agree": 3, "disagree": 0}, "mean_difference": -0.05, "mean_absolute_difference_as_percent_of_the_mean_size": 6.2, "mean_absolute_difference_in_changes_between_members_as_percent_of_their_mean_size": 26.5}, "CCSD(T) against ωB97M-V": {"on_each_member's_sign": {"agree": 3, "disagree": 0}, "on_each_pair's_order": {"agree": 3, "disagree": 0}, "mean_difference": 0.133, "mean_absolute_difference_as_percent_of_the_mean_size": 8.0, "mean_absolute_difference_in_changes_between_members_as_percent_of_their_mean_size": 20.5}}}, {"quantity": "the peak of the total cross section for ionisation by electrons, in Å²", "methods_and_checks": ["The binary-encounter-Bethe (BEB) model, on PySCF's Hartree–Fock orbitals with its threshold moved to DFT's ionisation energy, or on G₀W₀'s levels from ωB97X-D3(BJ). Both have core potentials beyond Ne. On 1 measured peak cross section of a transition metal's compound, BEB on Hartree–Fock's levels is off by 0.30 Å² (2.0%), but that is too few to judge."], "members": [{"member": "RuO", "BEB on Hartree–Fock's levels": 6.89, "BEB on G₀W₀'s levels": 8.33}, {"member": "RuO(OH)", "note": "Hartree–Fock settled in another electronic state than DFT's, so the sum on its levels is rougher than usual. The methods disagree on the spin of RuO(OH): the quartet is lower in r²SCAN-D4, by up to 0.03 eV. The relaxed RuO(OH) is taken as the doublet in every method.", "BEB on Hartree–Fock's levels": 8.11, "BEB on G₀W₀'s levels": 9.63}, {"member": "RuO(OH)2", "note": "The methods disagree on the spin of RuO(OH)2: the singlet is lower in ωB97M-V, by up to 0.05 eV. The relaxed RuO(OH)2 is taken as the triplet in every method.", "BEB on Hartree–Fock's levels": 9.05, "BEB on G₀W₀'s levels": 11.1}], "agreement": {"BEB on G₀W₀'s levels against BEB on Hartree–Fock's levels": {"on_each_member's_sign": {"agree": 3, "disagree": 0}, "on_each_pair's_order": {"agree": 3, "disagree": 0}, "mean_difference": 1.67, "mean_absolute_difference_as_percent_of_the_mean_size": 20.8, "mean_absolute_difference_in_changes_between_members_as_percent_of_their_mean_size": 28.2}}}, {"quantity": "the mean static electronic polarisability, in Å³", "methods_and_checks": ["ωB97M-V without its VV10 term, in PySCF, with all electrons in x2c-TZVPPall and diffuse functions. The polarisability is the electronic part alone, from the dipole in small static fields. The check that follows covers only the members that are marked as within it. On 16 measured polarisabilities (of hydrides, halides, three metallocenes and OsO4), ωB97M-V is off by a mean of 0.31 Å³ (3.6%), which passes the limit of 6% that was set beforehand, as do its trends."], "members": [{"member": "RuO", "ωB97M-V": 7.04}, {"member": "RuO(OH)", "note": "The methods disagree on the spin of RuO(OH): the quartet is lower in r²SCAN-D4, by up to 0.03 eV. The relaxed RuO(OH) is taken as the doublet in every method.", "ωB97M-V": 6.7}, {"member": "RuO(OH)2", "note": "The methods disagree on the spin of RuO(OH)2: the singlet is lower in ωB97M-V, by up to 0.05 eV. The relaxed RuO(OH)2 is taken as the triplet in every method.", "ωB97M-V": 7.26}]}]}